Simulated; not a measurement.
{"formula": "Ti6Ga5Al", "space_group": "C2/m", "property": "orbital make-up of the electronic states", "method": {"name": "r²SCAN, with Löwdin's projections of the states", "program": "our DFT code", "known_error": "In our tests on 61 crystals, our DFT code and VASP agreed within 0.05 eV on a centre and 1 point on a share nine times in ten, but another choice of orbitals often changes a share by 10 to 60% of itself, and typically moves a centre by 0.1 eV, or by 0.3 for an early metal's d and 0.7 for a metal's p."}, "notes": ["Our DFT code projects the states on free atoms' orbitals, made orthogonal by Löwdin's method, and our own script averages over energy, so counts and shares are approximate.", "A shell's centre is the mean energy of the middle 80% of its filled states, over all its element's atoms, and its marks are the means around their 10% and 90% points. Its count includes its share of the bonds, so a formally empty shell has one too.", "Energies are from the Fermi level, and states are counted down to −17 eV. A shell may have gaps between its marks, so its centre is a mean and needn't be a level. Weight in a distant band can pull a mark far out, and the centre too.", "Densities of states are of both spins, and are converged to about 5%, except beside narrow peaks and in dips. Those at the Fermi level are averaged over about 0.1 eV, so beside a steep edge they take in its tail.", "The rest of the states lies in shells that aren't named, such as most elements' outer s, or in no orbital, as between the atoms. Most metals' empty p shells aren't projected on, so their neighbours' counts and shares take in part of that weight."], "values": {"filled_shells": {"Ti 3d": {"electrons_per_atom": 3.0, "centre_eV": -1.46, "lower_mark_eV": -4.4, "upper_mark_eV": -0.2}, "Ga 4s": {"electrons_per_atom": 1.1, "centre_eV": -6.99, "lower_mark_eV": -9.5, "upper_mark_eV": -3.4}, "Ga 4p": {"electrons_per_atom": 2.4, "centre_eV": -3.2, "lower_mark_eV": -7.4, "upper_mark_eV": -1.0}, "Al 3p": {"electrons_per_atom": 2.3, "centre_eV": -3.23, "lower_mark_eV": -7.7, "upper_mark_eV": -1.0}}, "states_at_the_fermi_level_per_eV_per_atom": 0.63, "mean_states_per_eV_per_atom_in_ranges_from_the_fermi_level": {"−1.5 to 0 eV": 0.7, "−0.3 to 0 eV": 0.75, "0 to 0.3 eV": 0.56, "0 to 1.5 eV": 0.65}, "shares_at_the_fermi_level_percent": {"Ti 3d": 83, "Ga 4p": 10, "Al 3p": 2, "Ga 4s": 1, "the rest": 5}, "states_at_the_fermi_level_per_eV_per_atom_of_its_element": {"Ti 3d": 1.05, "Ga 4s": 0.008, "Ga 4p": 0.15, "Al 3p": 0.13}}, "structure": {"cell": {"a": 13.722, "b": 5.586, "c": 4.86, "beta": 90.25}, "sites": [["Ti", "4g", 0, 0.249, 0], ["Ti", "8j", 0.1676, 0.2495, 0.3307], ["Ga", "2c", 0, 0, 0.5], ["Ga", "4i", 0.1662, 0, 0.8316], ["Ga", "4i", 0.3352, 0, 0.171], ["Al", "2d", 0, 0.5, 0.5]], "relaxed_in": "r²SCAN", "starting_structure": "a calculated one from the Alexandria database"}, "ground_state": {"method": "r²SCAN", "program": "our DFT code", "energy_above_hull_meV_per_atom": 2, "magnetic_order": "none"}, "notes_on_the_results": {"notes": ["Within 1.5 eV of the Fermi level the density of states, per eV and atom and averaged over about 0.1 eV, is highest (0.97) at −0.40 eV. It stays above half of that from −1.03 to +0.62 eV. Within 1.5 eV of the Fermi level it is lowest (0.40) at −1.15 eV."]}, "run_times": {"this_property": ["Our DFT code, r²SCAN single point with density of states (12 atoms, 7×7×7 k-mesh, 2,366-point k-mesh for the density of states): 57 s on 16 vCPUs (AMD EPYC)."]}}